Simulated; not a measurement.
{"formula": "InAlP2", "space_group": "I-42d", "property": "the gap in a hybrid whose exact exchange follows the crystal's screening at every distance", "method": {"name": "a range-separated dielectric-dependent hybrid, starting from the crystal as relaxed in r²SCAN", "program": "dft", "run_in": "DD-RSH-CAM with spin–orbit coupling", "in_general": "DD-RSH-CAM (Chen et al., 2018, Phys. Rev. Materials 2, 073803) has full exact exchange at short range, and at long range a share 1/ε∞, by r²SCAN. Elements beyond Ni bring spin–orbit coupling, except beside some lanthanides. Zero-point motion is omitted. On 37 semiconductors without O or Cu, at measured cells, its mean error was 0.16 eV, and plain HSE06's 0.22. Many oxides' gaps are 0.5 to 1 eV too wide. The DFT code gives the permittivity, the screening and the levels. Our own scripts fit the range, and find the band edges, taking levels between the k-mesh's points from a like hybrid of shorter range.", "caveats": ["The real crystal is zinc blende with In and Al at random. This is an ordered model of it, of the chalcopyrite type."]}, "notes": ["The DFT code calculated the crystal as relaxed in r²SCAN, with no atom moved, and made its orbitals self-consistent in the dielectric-dependent hybrid DD-RSH-CAM. Here its share of exact exchange falls from 100% at short range to 12.0% at long range, and the rest is PBE's. The share is half way down when two electrons are 0.40 Å apart."], "values": {"band_gap_by_DD-RSH-CAM_in_eV": 2.45, "excess_of_the_least_direct_gap_over_the_band_gap_by_DD-RSH-CAM_in_eV": 0, "electronic_permittivity_by_r²SCAN": 8.36, "inverse_range_of_the_screening_in_Å⁻¹": 1.2}, "structure": {"cell": {"a": 5.691, "c": 11.327}, "sites": [["In", "4a", 0, 0, 0], ["Al", "4b", 0, 0, 0.5], ["P", "8d", 0.2773, 0.25, 0.125]], "relaxed_in": "r²SCAN", "starting_structure": "a calculated one from the Alexandria database"}, "notes_on_the_results": {"notes": ["The share at long range is the inverse of the electronic permittivity, which by perturbation theory in r²SCAN is 8.36, the mean of the principal values 8.22, 8.43 and 8.43.", "The inverse range, μ = 1.20 Å⁻¹, is fitted to the screening, as calculated at 770 wavevectors in the random-phase approximation on r²SCAN's bands.", "Band gap in DD-RSH-CAM, with spin–orbit coupling: 2.45 eV, direct, at Γ. Without the coupling the band gap is 2.47 eV."]}, "run_times": {"this_calculation": ["r²SCAN DFPT permittivity and Born charges with their ground state (8 atoms, 75 k-points, 7×7×7 k-mesh for the density and further k-points of its own for the field's response): 58 s on 4 vCPUs (AMD EPYC).", "RPA@r²SCAN dielectric matrix at one q-point with its ground state (8 atoms, 4 k-points, 765 empty bands, 150 eV screening cutoff): 10 s on 16 vCPUs (AMD EPYC).", "DD-RSH-CAM single point (8 atoms, 75 k-points): 18 s on 16 vCPUs (AMD EPYC).", "DD-RSH-CAM's screened stand-in single point with band energies (8 atoms, 75 k-points, bands at 3 k-points): 39 s on 16 vCPUs (AMD EPYC).", "r²SCAN+SOC single point with band energies (8 atoms, 32 k-points, with a search for the band edges over many further k-points): 16 s on 16 vCPUs (AMD EPYC).", "DD-RSH-CAM+SOC single point (8 atoms, 75 k-points): 2.3 min on 16 vCPUs (Intel Xeon).", "Together these used 63 vCPU-minutes."]}}